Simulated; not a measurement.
{"conductor": "NiSi (MnP type)", "space_group": "Pnma", "grain_boundary": "asymmetric 104° boundary (2 -3 5)/(-1 0 -1)", "guest": "O", "series": ["One O atom in each repeat of the asymmetric 104° boundary (2 -3 5)/(-1 0 -1) of NiSi (MnP type)"], "method_of_the_energies": "Plane-wave PAW DFT in our DFT code, at 0 K, without vibrations or spin–orbit coupling. The periodic cell has 322 atoms, and two boundaries about 15 Å apart, which an inversion makes alike. r²SCAN relaxed its atoms (to 0.015 eV/Å, on a coarser mesh, and without the program's test for saddles) and its third vector. The energies are single points on a mesh of 16 k-points in the whole zone, in a single layer along the normal, with a Gaussian smearing of 0.15 eV extrapolated to none, and with the search for lower electronic states on. Those in PBEsol and RPBE are on r²SCAN's structures, scaled evenly to each method's own bulk volume. The plane waves fade out smoothly around 540 eV in r²SCAN, 510 eV in PBEsol and 510 eV in RPBE. The segregation energy is the cost of moving the guest to the boundary from the perfect crystal, so a negative one favours the boundary. In the perfect crystal the guest is taken as an added atom, and has the lowest of 4 forms that r²SCAN relaxed, in holes that a learned potential proposed, or from starts based on forms that our separate searches had found in other cells. That cell is fixed, and has 144 sites and 74 k-points. Any of the host's formula units that are gained or lost count at the bulk's energy. The clean boundary has the same cutoffs and k-points.", "method_of_the_resistance": "Landauer transmission at zero bias between two semi-infinite perfect crystals, from plane-wave PAW DFT in our DFT code, in r²SCAN, PBEsol and LAK (the meta-GGA of Lebeda, Aschebrock and Kümmel), all on one structure. The junction's potential comes from a slab of 482 atoms, with about 15 Å or more of each crystal, k-points that span 38 Å or more, a Gaussian smearing of 0.1 eV and no search for lower electronic states. Each crystal's potential comes from a bulk run of its own. The plane waves fade out smoothly around 540 eV in r²SCAN, 510 eV in PBEsol and 570 eV in LAK. The conductance per area, G, is averaged over the electrons' energies at 300 K, with the atoms at rest, and is summed over 38 inequivalent k-points in r²SCAN, on a fixed mesh of 12×6. With G₁ and G₂ the perfect crystals' ballistic conductances, the specific resistance is 1/G − (1/G₁ + 1/G₂)/2, a formula that takes the arriving electrons' directions to be randomised. 1 fΩ m² is 10⁻¹⁵ Ω m². The junction is one boundary of the periodic cell, cut midway to the next on each side, and not relaxed again. The program's second, refined self-consistent run was left out.", "structure_found_by": "The clean boundary is the lowest that r²SCAN relaxed after a search on learned potentials. The learned potential PET-MAD relaxed one O atom in each of 259 of the boundary's holes, which gave 156 unlike sites that lie within 4 Å of its plane and beside a disturbed atom. This series takes that potential's three lowest, and others spread evenly over its ranks. This one was number 141 from the lowest, and r²SCAN relaxed it, with no annealing. The guests repeat with the cell.", "tests": "For three lone O and C atoms at such boundaries in Ru and Cu, finer meshes at the boundary changed the segregation energy by at most 0.025 eV (2.5%). A finer sum over k-points, with 15 Å of each crystal in place of 11, changed the added resistance by at most 3% of itself. Thicker grains weren't tested with a guest. Without one, grains about 1.7 times as thick changed the resistance by 7% in MoSi2, by 4% in Cu and by under 2% in seven other conductors. On 15 ordered grain boundaries in 11 conductors, 25 Å of each crystal in the slab changed the resistance by at most 0.5%. As a second code, SIESTA with TBtrans repeated 21 of our smaller general boundaries and faults in PBEsol, on the same structures and by the same formula. Of those, 9 had guests, and all were drawn at random. Our DFT code's whole resistance differed from SIESTA's by a median 0.9%, and by at most 19%.", "lab_check": "We found no usable measurement of what a known amount of an impurity adds to a boundary's resistance. On elemental metals' clean boundaries this method missed its lab check, as in earlier studies, since real polycrystals resisted up to several times as much. These energies haven't been compared with measurements.", "geometry": {"chosen": "At random, from the boundaries with unlike planes on the two sides that fit a small periodic cell, are turned by over 15° and lie over 10° from a symmetric one. It stands for a general boundary, but isn't a draw from a real film's.", "lower grain": {"plane": "(2 -3 5)", "along_x": "[1 -1 -1]"}, "upper grain": {"plane": "(-1 0 -1)", "along_x": "[1 -1 -1]"}, "disorientation_deg": 104, "that_smallest_equivalent_rotation's_axis_from_the_boundary's_normal_deg": 90, "largest_strain_of_either_grain_in_the_plane_percent": 0.02, "r²SCAN_lattice_constants_A": [5.111, 3.345, 5.569]}, "doubts": ["Some of these results are doubtful; see the notes after them."], "guests_per_nm2": 0.79, "segregation_energy_eV": {"r²SCAN": -0.09, "PBEsol": -0.02, "RPBE": -0.11}, "resistance": {"r²SCAN": {"specific_resistance_fOhm_m2": 1.98, "conductance_per_fOhm_m2": 0.2739, "perfect_crystal's_ballistic_conductance_per_fOhm_m2": {"lower grain": 0.578, "upper grain": 0.624}, "percent_of_channels_reflected": {"lower grain": 52.6, "upper grain": 56.1}, "percent_that_must_reflect_for_want_of_a_channel_at_the_same_wavevector_of_this_cell": {"lower grain": 2.0, "upper grain": 9.0}, "change_in_the_resistance_on_every_other_k_point_percent": -2.3}, "PBEsol": {"specific_resistance_fOhm_m2": 1.91, "conductance_per_fOhm_m2": 0.2814, "perfect_crystal's_ballistic_conductance_per_fOhm_m2": {"lower grain": 0.584, "upper grain": 0.632}, "percent_of_channels_reflected": {"lower grain": 51.8, "upper grain": 55.5}, "percent_that_must_reflect_for_want_of_a_channel_at_the_same_wavevector_of_this_cell": {"lower grain": 2.0, "upper grain": 10.0}, "change_in_the_resistance_on_every_other_k_point_percent": -1.1}, "LAK": {"specific_resistance_fOhm_m2": 2.04, "conductance_per_fOhm_m2": 0.2685, "perfect_crystal's_ballistic_conductance_per_fOhm_m2": {"lower grain": 0.574, "upper grain": 0.617}, "percent_of_channels_reflected": {"lower grain": 53.3, "upper grain": 56.5}, "percent_that_must_reflect_for_want_of_a_channel_at_the_same_wavevector_of_this_cell": {"lower grain": 2.0, "upper grain": 9.0}, "change_in_the_resistance_on_every_other_k_point_percent": -2.4}}, "its_range_across_methods_as_percent_of_their_mean": 6.9, "resistivity_that_one_such_boundary_across_a_line_every_10_nm_would_add_uOhm_cm": {"r²SCAN": 19.8, "PBEsol": 19.1, "LAK": 20.4}, "the_clean_boundary": {"r²SCAN_energy_J_m2": 0.93, "specific_resistance_fOhm_m2": {"r²SCAN": 1.94, "PBEsol": 1.85, "LAK": 2.01}}, "added_resistance": {"fOhm_m2": {"r²SCAN": 0.05, "PBEsol": 0.06, "LAK": 0.03}, "as_percent_of_the_clean": {"r²SCAN": 2.4, "PBEsol": 3.1, "LAK": 1.7}, "agreement": "Every method has the resistance rise.", "fOhm_m2_on_every_other_k_point": {"r²SCAN": 0.03, "PBEsol": 0.04, "LAK": 0.01}}, "the_boundary": {"about": "In r²SCAN, against the perfect crystal with as many atoms. An atom is disturbed if its dozen or so nearest neighbours lie, as a root mean square, over 0.23 Å from their places on either side, where one of the wrong element counts as missing. Those counts, the distances and the holes are of the host's atoms alone. A guest's neighbours reach to 1.25 times its shortest bond to another element, allowing for the atoms' sizes.", "guests": [{"height_over_the_boundary's_plane_A": -0.6, "neighbours_A": [["Si", 1.72], ["Si", 1.81], ["Ni", 1.88], ["Ni", 1.98]], "Voronoi_volume_A3": 10.5, "Bader_charge_e": -1.58}], "the_guest_in_the_bulk": {"sort": "an added atom, 1.2 Å from a site of Ni, which leaves 1 Ni over 1 Å from any site", "neighbours_A": [["Si", 1.73], ["Si", 1.81], ["Si", 1.81]], "Voronoi_volume_A3": 10.6, "Bader_charge_e": -1.76}, "farthest_that_a_host_atom_moved_A": 0.69, "with_the_guests": {"repeat's_area_A2": 126.4, "excess_volume_A3_per_A2": 0.27, "disturbed_atoms_per_nm2": 49.8, "thickness_of_their_layer_A": 8.0, "change_in_pairs_within_2.52_A_per_nm2": {"Si–Si": 2.4, "Si–Ni": -18.2, "Ni–Ni": 8.7}, "shortest_distances_A": {"Si–Si": {"here": 2.36, "in_the_bulk": 2.65}, "Si–Ni": {"here": 2.13, "in_the_bulk": 2.26}, "Ni–Ni": {"here": 2.41, "in_the_bulk": 2.64}}, "roomiest_hole's_distance_to_its_atoms_A": {"here": 2.21, "in_the_bulk": 1.93}}, "clean": {"repeat's_area_A2": 126.4, "excess_volume_A3_per_A2": 0.2, "disturbed_atoms_per_nm2": 48.3, "thickness_of_their_layer_A": 6.7, "change_in_pairs_within_2.52_A_per_nm2": {"Si–Si": 1.6, "Si–Ni": -14.2, "Ni–Ni": 7.9}, "shortest_distances_A": {"Si–Si": {"here": 2.36, "in_the_bulk": 2.65}, "Si–Ni": {"here": 2.2, "in_the_bulk": 2.26}, "Ni–Ni": {"here": 2.42, "in_the_bulk": 2.64}}, "roomiest_hole's_distance_to_its_atoms_A": {"here": 2.14, "in_the_bulk": 1.93}}}, "structure": {"repeat_in_the_plane_A": [[8.2657, 0.0, 0.0], [-1.4951, 15.2944, 0.0]], "lower_crystal": {"fills_the_heights_below_A": -0.118, "vectors_A": [[8.2657, 0.0, 0.0], [-1.4951, 15.2944, 0.0], [-1.8056, -5.7854, 0.753]], "atoms_A": [["Ni", 1.234, 1.689, 2.041], ["Ni", 3.964, 3.693, -0.242], ["Ni", 5.085, 5.758, 0.972], ["Ni", 2.355, 3.754, 3.254], ["Si", 4.046, 1.32, 0.018], ["Si", 1.943, 3.712, 0.986], ["Si", 2.272, 6.127, 2.994], ["Si", 4.376, 3.735, 2.026]]}, "atoms_between_A": [["Si", 3.994, 1.343, -0.037], ["Si", 2.776, 13.952, 0.037], ["Si", 3.816, 9.478, 0.314], ["Ni", 6.948, 11.556, 0.341], ["Ni", 2.875, 11.587, 0.387], ["Si", 1.219, -0.007, 0.498], ["Ni", 0.707, 13.197, 0.633], ["Ni", 4.88, 13.256, 0.665], ["Si", 0.904, 8.22, 0.819], ["Si", 1.878, 3.723, 0.84], ["Ni", 5.035, 5.779, 0.862], ["Ni", 0.94, 5.836, 0.9], ["Si", 0.813, 10.836, 0.908], ["Ni", 7.116, 7.431, 1.255], ["Ni", 3.02, 7.478, 1.279], ["Si", 7.308, 2.403, 1.375], ["Si", 6.232, 9.557, 1.388], ["Si", 7.142, 5.041, 1.388], ["Ni", 1.767, 15.257, 1.683], ["Ni", 7.444, 0.04, 1.736], ["Si", 6.937, 13.249, 1.852], ["Si", 4.293, 3.73, 1.875], ["Ni", 1.173, 1.724, 1.909], ["Ni", 5.264, 1.628, 1.921], ["Si", 3.877, 14.568, 2.35], ["Si", 4.114, 11.939, 2.406], ["Si", 5.107, 7.44, 2.45], ["Ni", 4.213, 9.558, 2.608], ["Ni", 0.027, 9.515, 2.616], ["Si", 1.131, 13.283, 2.917], ["Ni", 6.237, 11.224, 2.941], ["Si", 2.162, 6.161, 2.942], ["Ni", 2.064, 11.164, 2.952], ["Ni", 6.331, 3.703, 3.074], ["Si", 3.199, 1.666, 3.078], ["Ni", 2.251, 3.771, 3.103], ["Si", 2.172, 8.811, 3.154], ["Ni", 4.293, 5.425, 3.378], ["Ni", 0.107, 5.371, 3.394], ["Si", -0.74, 7.511, 3.565], ["Si", 0.455, 0.369, 3.659], ["Si", 0.196, 2.994, 3.672], ["Ni", -0.927, 13.316, 4.107], ["Ni", 3.16, 13.247, 4.16], ["Si", 0.035, 11.199, 4.169], ["Si", 5.653, 1.683, 4.202], ["Ni", 5.117, 14.912, 4.3], ["Ni", 1.023, 14.954, 4.439], ["Si", 6.325, 5.381, 4.563], ["Si", 5.483, 9.911, 4.682], ["Si", 5.284, 12.542, 4.694], ["Ni", 5.523, 7.535, 4.713], ["Ni", 1.334, 7.457, 4.751], ["Si", 3.438, 4.119, 5.093], ["Si", 3.44, 6.735, 5.144], ["Ni", -0.686, 9.136, 5.212], ["Ni", 3.515, 1.807, 5.253], ["Ni", 3.455, 9.08, 5.286], ["Si", 2.491, 11.222, 5.287], ["Ni", 7.742, 1.615, 5.345], ["Si", 3.031, 14.989, 5.649], ["Ni", 5.548, 3.376, 5.661], ["Si", 0.366, 5.372, 5.691], ["Ni", 1.375, 3.309, 5.727], ["Si", 0.48, 13.519, 6.165], ["Si", 1.592, 1.055, 6.217], ["Si", 6.275, 14.779, 6.282], ["Ni", 4.549, 11.18, 6.41], ["Ni", 0.47, 11.165, 6.417], ["Si", 1.469, 9.114, 6.503], ["Ni", 6.755, 12.577, 6.531], ["Ni", 2.448, 5.393, 6.728], ["Ni", 6.571, 5.434, 6.801], ["Si", 6.829, 7.756, 6.881], ["Si", 7.551, 3.258, 6.89], ["Ni", 2.528, 12.91, 6.946], ["Ni", 4.677, 7.107, 7.034], ["Si", 6.646, 10.313, 7.094], ["Ni", 0.709, 7.075, 7.136], ["Si", 4.485, 2.04, 7.208], ["Si", 4.486, 4.571, 7.424], ["O", 5.126, 14.506, 7.527], ["Si", 4.143, 9.316, 7.806], ["Ni", 4.964, 0.038, 7.876], ["Si", 4.983, 12.766, 7.997], ["Si", 1.847, 3.63, 8.13], ["Si", 2.938, 6.853, 8.355], ["Si", 1.46, 0.266, 8.445], ["Si", 1.342, 11.023, 8.486], ["Ni", -0.767, 11.677, 8.831], ["Si", 1.843, 14.197, 8.855], ["Ni", 6.197, 8.793, 8.866], ["Ni", 3.489, 11.39, 8.866], ["Ni", 6.532, 14.184, 8.884], ["Si", 7.272, 4.934, 8.901], ["Ni", 2.147, 8.921, 8.91], ["Ni", -0.211, 2.845, 9.05], ["Si", 0.052, 7.92, 9.066], ["Ni", 3.864, 2.982, 9.101], ["Si", 6.051, 1.765, 9.125], ["Ni", 5.201, 5.833, 9.143], ["Ni", 1.104, 5.719, 9.163], ["Ni", 1.465, 12.482, 10.309], ["Ni", 4.515, 0.563, 10.311], ["Ni", 5.507, 12.554, 10.33], ["Ni", 0.267, 9.795, 10.366], ["Ni", 0.351, 0.67, 10.406], ["Ni", 4.32, 9.597, 10.406], ["Ni", 5.953, 3.702, 10.466], ["Si", -0.522, 13.468, 10.484], ["Si", 2.478, 1.537, 10.489], ["Ni", 1.777, 3.7, 10.495], ["Si", 6.405, 10.506, 10.518], ["Ni", 7.243, 6.606, 10.534], ["Ni", 3.07, 6.758, 10.573], ["Si", 5.206, 7.548, 10.681], ["Si", 3.883, 4.636, 10.684], ["Si", 5.073, 14.877, 10.786], ["Si", 3.527, 11.746, 11.12], ["Si", 2.253, 8.84, 11.216], ["Si", 7.954, 2.723, 11.304], ["Si", 1.023, 5.791, 11.363], ["Si", 2.504, 14.094, 11.679], ["Si", 5.442, 1.955, 11.871], ["Si", -0.092, 8.097, 11.999], ["Si", 1.196, 11.049, 12.031], ["Si", 6.864, 4.993, 12.076], ["Si", 1.235, 0.11, 12.436], ["Si", 6.54, 12.306, 12.451], ["Si", 5.272, 9.286, 12.569], ["Si", 2.669, 3.182, 12.577], ["Ni", 4.52, 13.316, 12.603], ["Ni", 3.37, 0.974, 12.61], ["Ni", 0.425, 13.226, 12.61], ["Si", 4.011, 6.292, 12.674], ["Ni", 7.402, 0.947, 12.682], ["Ni", -0.884, 10.165, 12.728], ["Ni", 4.768, 4.105, 12.782], ["Ni", 3.224, 10.171, 12.818], ["Ni", 6.135, 7.169, 12.824], ["Ni", 0.62, 4.12, 12.869], ["Ni", 1.937, 7.233, 12.871], ["Ni", 6.696, 14.108, 14.023], ["Ni", 2.512, 14.138, 14.026], ["Ni", 1.321, 1.886, 14.066], ["Ni", 5.396, 1.924, 14.132], ["Ni", 5.385, 11.061, 14.138], ["Ni", 2.719, 5.018, 14.192], ["Si", 4.63, 15.033, 14.233], ["Ni", 4.078, 8.061, 14.236], ["Ni", 1.199, 11.09, 14.251], ["Si", 3.331, 12.003, 14.259], ["Si", 7.518, 2.8, 14.271], ["Ni", 6.79, 5.019, 14.289], ["Ni", -0.103, 8.082, 14.291], ["Si", 0.654, 5.917, 14.425], ["Si", 2.023, 8.956, 14.488], ["Si", 0.454, 13.239, 14.873], ["Si", 3.331, 0.984, 14.875], ["Si", -0.861, 10.195, 15.009], ["Si", 4.726, 4.09, 15.032], ["Si", 6.101, 7.167, 15.083]], "upper_crystal": {"fills_the_heights_above_A": 15.332, "vectors_A": [[-1.3541, -3.0589, 0.0], [6.9116, -3.0589, 0.0], [-3.16, 1.3985, 3.7652]], "atoms_A": [["Ni", -1.288, 17.702, 16.474], ["Ni", 1.442, 14.664, 16.532], ["Ni", 2.564, 14.168, 14.189], ["Ni", -0.166, 17.205, 14.131], ["Si", 1.525, 16.457, 18.11], ["Si", -0.578, 15.559, 15.691], ["Si", -0.249, 15.413, 12.553], ["Si", 1.854, 16.311, 14.972]]}}, "notes_on_the_results": {"doubts": ["Atoms in the middle between the two boundaries lie up to 0.2 Å from the crystal's sites, so the junction is strained where it meets the perfect crystals, and a longer cell may give other values.", "In r²SCAN, PBEsol and LAK: a crystal's potential in the slab strays from its bulk's by over 0.15 eV somewhere, so the slab may be too short."]}, "run_times": ["relaxations of the guest in the boundary's holes, on the learned potential PET-MAD (322 atoms): 2,312 s on 32 vCPUs (AMD EPYC).", "r²SCAN relaxation of the boundary with its guest, in our DFT code (322 atoms): 812 s on 16 vCPUs (Intel Xeon).", "r²SCAN single points of the grains' perfect crystals, in our DFT code (8 atoms): 9 s on one H200.", "r²SCAN relaxation of the clean boundary, in our DFT code (320 atoms): 12 s on one H200.", "relaxations of the guest in the perfect crystal's holes, on the learned potential PET-MAD (145 atoms): 214 s on 32 vCPUs (AMD EPYC).", "r²SCAN relaxation of the guest in the perfect crystal, in our DFT code, 3 runs (145 atoms): 10 to 13 s each on one H200.", "r²SCAN relaxation of the guest in the perfect crystal, in our DFT code (145 atoms): 12 s on one H100.", "r²SCAN single point of the perfect supercell, in our DFT code, 2 runs (144 atoms): 12 to 39 s each on one H200.", "r²SCAN single point of the guest in the perfect crystal, in our DFT code (145 atoms): 78 s on one H200.", "r²SCAN single point of the guest in the perfect crystal, in our DFT code, 3 runs (145 atoms): 72 to 86 s each on one H100.", "PBEsol relaxation of the bulk, in our DFT code (8 atoms): 23 s on 16 vCPUs (AMD EPYC).", "PBEsol single point of the guest in the perfect crystal, in our DFT code (145 atoms): 44 s on one H100.", "PBEsol single point of the perfect supercell, in our DFT code (144 atoms): 33 s on one H200.", "RPBE relaxation of the bulk, in our DFT code (8 atoms): 23 s on 16 vCPUs (AMD EPYC).", "RPBE single point of the guest in the perfect crystal, in our DFT code (145 atoms): 45 s on one H100.", "RPBE single point of the perfect supercell, in our DFT code (144 atoms): 41 s on one H200.", "r²SCAN single point of the bicrystal with its guests, in our DFT code (322 atoms): 1,718 s on 32 vCPUs (Intel Xeon).", "r²SCAN single points of the grains' perfect crystals, in our DFT code (8 atoms): 22 s on one H100.", "PBEsol single point of the bicrystal with its guests, in our DFT code (322 atoms): 1,083 s on 32 vCPUs (AMD EPYC 9755).", "PBEsol single points of the grains' perfect crystals, in our DFT code (8 atoms): 15 s on one H100.", "RPBE single point of the bicrystal with its guests, in our DFT code (322 atoms): 1,271 s on 32 vCPUs (AMD EPYC 9755).", "RPBE single points of the grains' perfect crystals, in our DFT code (8 atoms): 19 s on one H100.", "r²SCAN single point of the bicrystal, in our DFT code (320 atoms): 73 s on one H100.", "PBEsol single point of the bicrystal, in our DFT code (320 atoms): 36 s on one H100.", "RPBE single point of the bicrystal, in our DFT code (320 atoms): 36 s on one H100.", "r²SCAN transmission in our DFT code, 2 runs (481 to 482 atoms): 273 to 280 s each on one H100.", "PBEsol transmission in our DFT code, 2 runs (481 to 482 atoms): 293 to 297 s each on one H100.", "LAK transmission in our DFT code, 2 runs (481 to 482 atoms): 511 to 578 s each on one H100.", "r²SCAN relaxation of the boundary with its guests taken out again, in our DFT code (320 atoms): 474 s on 16 vCPUs (AMD EPYC)."]}